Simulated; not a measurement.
{"material": "amorphous SiO₂/largely crystalline HfO₂ with an oxide layer of 75% Li and 25% Pr", "family": "dipole layers between amorphous silica and largely crystalline hafnia", "design": {"dopant": "Pr", "codopant": "Li", "share": 75}, "added_cations_1e14_per_cm2": {"Li": 5.44, "Pr": 1.81}, "method": "Learned potentials made this structure. NEP89 quenched the two films, and PET-MAD relaxed them, and then, with every mass set to 25 u, melted the middle of the stack at 5000 K, held it at 3200 K for 4.5 ps, cooled it to 1400 K in 9 ps and then to 100 K, and relaxed it. r²SCAN in our DFT code at 500 eV (PAW, Γ point, dipole correction) then relaxed it for up to 12 steps, towards 0.12 eV/Å. Atoms tagged 0 stayed where the potentials put them, and those tagged 2 moved as one body. The undoped stacks' and crystalline oxides' values were calculated beforehand in our DFT code, with the same PAW files. A threshold shift is the vacuum step of a blank, which is the same stack with a layer of HfO₂, less this stack's. The learned potential is poor for open 4f shells, so it melted La in place of Pr, and only the DFT relaxation tells the two apart. There Pr is trivalent, with its 4f electrons held in the core, so their levels are left out of the gap.", "check_against_measurements": "This method missed its check: for six elements, differences between mean shifts were 0.32 V off, where 0.25 was allowed and predicting no change gives 0.44. That supports a large change's direction, and not its size. The other quantities are unchecked. No measured shift was compared for Li. No measured shift was compared for Pr.", "limits": "There is no silicon channel, gate metal or fixed charge, and the layer was put at the interface by hand. The potentials have no explicit long-range electrostatics. PET-MAD's energies favour large dipoles more than r²SCAN's do, so it probably exaggerates differences between layers. The slab's free faces can set its gap. The melt's height is fixed by an assumed volume for each oxide, which the added thickness mostly repeats.", "note": "This is one small glass. Its step scatters from glass to glass by 0.6 to 1.2 V, depending on the layer, so only the mean of many is a prediction. A state's shares are as our DFT code divides it among the atoms, and another division would give other shares.", "caution": "Some of these results are doubtful; see the notes after them.", "zero_of_the_shifts": "The blank only adds HfO₂ to HfO₂, which should shift nothing, yet its vacuum step lies 0.26 ± 0.05 V from that of the stack with no layer, for an unknown cause. So the zero of these shifts is unsure by about that much, and those from the blank were mostly more negative than the measured ones.", "threshold_shift_of_all_cells_V": {"mean": -0.906, "standard_error": 0.068, "cells": 128, "mean_from_the_stack_with_no_layer": -0.641}, "r2SCAN": {"vacuum_step_hafnia_less_silica_eV": -1.014, "slab_gap_eV": 4.11, "highest_filled_state_shares": {"O": 0.93, "Si": 0.06, "Hf": 0.0, "Pr": 0.0, "Li": 0.02}, "lowest_empty_state_shares": {"O": 0.39, "Si": 0.0, "Hf": 0.61, "Pr": 0.0, "Li": 0.0}, "threshold_shift_V": -0.511, "largest_force_left_eV_per_angstrom": 0.1, "dopants": {"Li": {"effective_coordination_number": 2.73, "oxygen_bond_angstrom": 1.922, "share_of_its_oxygens_on_Si": 0.41, "share_of_its_oxygens_on_Hf": 0.65}, "Pr": {"effective_coordination_number": 6.18, "oxygen_bond_angstrom": 2.456, "share_of_its_oxygens_on_Si": 0.64, "share_of_its_oxygens_on_Hf": 0.64}}, "Si_O_Si_bridges": 43, "oxygens_on_one_Si": 10, "O_O_bonds": 0}, "structure_from_the_learned_potentials": {"cell_angstrom": [10.5, 10.5, 28.0], "elements": "O Si Si O O O Si O O O O Si O Si Si O Si Si O O O Si Si O O O O O O O O O Si O O O Si Si O O O Si O O O O Si O Si O Si O O O O Si O O Si Si O O Si Si O O Si O Si O O O Hf O O Hf O O Hf O O O Hf Hf Hf O O Hf O O Hf O O Hf O O O Hf O O O O O O Hf Hf O O O O O O O O O O O Hf Hf O O O O O O Hf Hf O O Hf O O Hf Hf Hf O O O O Hf O Hf Hf Hf Pr O Li O O Pr O Li Li O O Li Li Li", "tags": "11011110011110101111101110110111100101000000001100000110011111001001000012212211222112212211122211111112211121121222122111212212221122222111122111111111111111", "positions_angstrom": [[1.853, 2.651, 9.264], [1.778, 8.097, 9.324], [0.545, 3.571, 8.792], [0.5, 2.465, 12.305], [10.313, 3.908, 10.188], [8.456, 2.924, 11.805], [4.57, 3.564, 12.436], [4.433, 6.752, 5.205], [5.133, 9.379, 5.701], [8.626, 9.361, 10.279], [4.853, 5.496, 9.441], [9.904, 2.631, 11.158], [9.686, 1.885, 14.596], [8.955, 9.348, 6.842], [5.384, 9.699, 12.159], [5.259, 4.156, 5.261], [0.261, 8.432, 13.09], [9.39, 7.951, 10.553], [1.07, 9.548, 12.16], [4.529, 1.857, 9.582], [7.496, 5.404, 12.241], [8.358, 6.497, 8.095], [2.436, 10.014, 11.477], [6.037, 3.106, 11.91], [3.454, 3.511, 11.257], [4.256, 7.725, 7.642], [8.724, 6.746, 9.676], [1.262, 7.253, 13.506], [6.817, 6.023, 8.019], [5.887, 0.291, 13.221], [9.452, 7.848, 12.184], [5.766, 8.176, 12.429], [5.688, 0.711, 9.382], [9.848, 2.943, 7.818], [9.446, 10.3, 8.056], [3.685, 9.689, 12.495], [4.066, 5.213, 5.639], [3.09, 2.287, 10.243], [5.896, 3.523, 7.671], [5.955, 1.586, 5.746], [10.474, 4.151, 5.528], [6.244, 3.152, 6.125], [1.408, 8.662, 7.879], [2.59, 8.597, 5.638], [10.284, 9.016, 5.916], [8.441, 7.936, 7.415], [7.311, 4.082, 11.467], [9.79, 1.276, 10.249], [6.064, 0.06, 6.359], [7.864, 3.404, 5.939], [1.165, 8.214, 6.346], [2.559, 4.74, 5.191], [1.379, 4.453, 7.695], [7.312, 1.016, 9.41], [2.557, 1.056, 11.137], [1.242, 4.994, 6.143], [0.971, 6.608, 6.174], [2.543, 6.665, 9.278], [0.616, 2.453, 13.939], [8.774, 0.275, 9.476], [5.483, 10.146, 10.588], [7.14, 4.16, 9.842], [9.262, 3.897, 6.603], [3.867, 6.323, 8.432], [2.704, 9.128, 10.142], [5.434, 0.229, 7.859], [4.122, 8.143, 6.044], [0.425, 7.885, 10.113], [6.134, 4.733, 8.733], [9.126, 5.378, 7.245], [7.634, 10.082, 6.202], [3.843, 5.244, 7.238], [2.858, 2.245, 17.761], [5.368, 7.604, 20.992], [5.367, 10.328, 20.798], [10.47, 0.292, 15.598], [8.867, 7.604, 20.99], [7.119, 5.118, 22.753], [0.144, 7.518, 17.622], [8.899, 6.57, 17.246], [8.87, 10.327, 20.799], [0.117, 2.677, 22.803], [8.867, 3.825, 22.38], [8.627, 5.121, 18.572], [7.248, 2.319, 17.208], [3.616, 5.119, 22.753], [8.866, 2.354, 20.99], [3.587, 7.376, 16.694], [3.617, 7.927, 22.805], [7.117, 2.676, 22.809], [8.935, 10.2, 18.619], [1.633, 6.165, 17.02], [8.892, 1.028, 16.982], [8.869, 9.074, 22.382], [0.118, 7.926, 22.805], [0.118, 10.369, 22.756], [10.18, 9.317, 14.304], [1.971, 5.084, 18.701], [6.821, 3.77, 18.557], [5.157, 5.71, 16.818], [6.997, 6.266, 19.151], [3.378, 5.901, 15.133], [0.029, 8.768, 19.238], [0.116, 5.119, 22.753], [1.868, 3.824, 22.38], [4.701, 4.27, 15.208], [3.598, 6.334, 19.097], [3.715, 3.774, 18.774], [7.117, 10.367, 22.756], [3.498, 0.701, 19.025], [4.232, 2.659, 13.722], [8.869, 5.078, 20.796], [7.233, 1.079, 19.1], [1.868, 10.327, 20.798], [5.368, 5.078, 20.797], [5.368, 2.353, 20.993], [0.12, 0.949, 19.19], [5.368, 3.825, 22.38], [7.117, 6.489, 21.28], [3.637, 2.841, 16.115], [8.98, 3.636, 17.308], [0.096, 5.976, 19.141], [1.868, 2.353, 20.991], [9.949, 9.305, 16.939], [3.618, 2.677, 22.806], [3.617, 1.238, 21.281], [5.312, 5.083, 18.702], [7.118, 7.926, 22.807], [1.867, 5.078, 20.797], [1.868, 9.074, 22.381], [1.265, 3.361, 18.043], [1.611, 0.713, 17.008], [0.117, 6.488, 21.279], [5.368, 9.075, 22.382], [0.116, 1.238, 21.28], [1.867, 7.605, 20.989], [3.617, 10.368, 22.757], [7.328, 9.09, 18.479], [1.578, 1.19, 14.418], [1.611, 10.049, 18.743], [4.901, 8.522, 17.716], [7.117, 1.239, 21.282], [3.617, 6.489, 21.279], [5.615, 10.152, 18.552], [4.043, 0.587, 14.835], [4.724, 5.0, 13.171], [10.228, 2.349, 17.912], [3.763, 8.589, 15.136], [6.435, 3.32, 15.663], [3.63, 7.165, 13.231], [5.612, 0.901, 16.98], [7.33, 7.118, 12.559], [7.058, 1.754, 12.973], [0.799, 3.893, 14.577], [2.084, 8.526, 17.569], [9.601, 3.746, 15.494], [1.483, 5.532, 14.963], [6.964, 7.509, 17.671]]}, "structure_after_r2SCAN": {"cell_angstrom": [10.5, 10.5, 28.0], "elements": "O Si Si O O O Si O O O O Si O Si Si O Si Si O O O Si Si O O O O O O O O O Si O O O Si Si O O O Si O O O O Si O Si O Si O O O O Si O O Si Si O O Si Si O O Si O Si O O O Hf O O Hf O O Hf O O O Hf Hf Hf O O Hf O O Hf O O Hf O O O Hf O O O O O O Hf Hf O O O O O O O O O O O Hf Hf O O O O O O Hf Hf O O Hf O O Hf Hf Hf O O O O Hf O Hf Hf Hf Pr O Li O O Pr O Li Li O O Li Li Li", "tags": "11011110011110101111101110110111100101000000001100000110011111001001000012212211222112212211122211111112211121121222122111212212221122222111122111111111111111", "positions_angstrom": [[1.83, 2.61, 9.224], [1.737, 8.074, 9.324], [0.545, 3.571, 8.792], [0.342, 2.388, 12.368], [10.316, 3.877, 10.204], [8.363, 2.927, 11.793], [4.418, 3.538, 12.47], [4.433, 6.752, 5.205], [5.133, 9.379, 5.701], [8.597, 9.325, 10.244], [4.854, 5.506, 9.435], [9.818, 2.621, 11.167], [9.361, 1.736, 14.586], [8.955, 9.348, 6.842], [5.218, 9.671, 12.208], [5.259, 4.156, 5.261], [0.126, 8.395, 13.051], [9.341, 7.911, 10.531], [0.894, 9.568, 12.147], [4.477, 1.798, 9.595], [7.365, 5.4, 12.269], [8.358, 6.497, 8.095], [2.288, 10.006, 11.494], [5.921, 3.108, 12.007], [3.39, 3.502, 11.213], [4.256, 7.725, 7.642], [8.685, 6.698, 9.676], [1.147, 7.213, 13.378], [6.817, 6.023, 8.019], [5.684, 0.262, 13.288], [9.336, 7.804, 12.15], [5.586, 8.147, 12.492], [5.64, 0.659, 9.41], [9.848, 2.943, 7.818], [9.446, 10.3, 8.056], [3.511, 9.641, 12.535], [4.066, 5.213, 5.639], [3.036, 2.248, 10.235], [5.896, 3.523, 7.671], [5.955, 1.586, 5.746], [10.474, 4.151, 5.528], [6.244, 3.152, 6.125], [1.408, 8.662, 7.879], [2.59, 8.597, 5.638], [10.284, 9.016, 5.916], [8.441, 7.936, 7.415], [7.197, 4.066, 11.511], [9.727, 1.271, 10.248], [6.064, 0.06, 6.359], [7.864, 3.404, 5.939], [1.165, 8.214, 6.346], [2.559, 4.74, 5.191], [1.379, 4.453, 7.695], [7.263, 0.959, 9.439], [2.465, 1.044, 11.151], [1.242, 4.994, 6.143], [0.971, 6.608, 6.174], [2.532, 6.66, 9.265], [0.334, 2.306, 14.005], [8.74, 0.252, 9.472], [5.401, 10.109, 10.634], [7.063, 4.125, 9.88], [9.262, 3.897, 6.603], [3.867, 6.323, 8.432], [2.609, 9.126, 10.169], [5.434, 0.229, 7.859], [4.122, 8.143, 6.044], [0.375, 7.824, 10.087], [6.134, 4.733, 8.733], [9.126, 5.378, 7.245], [7.634, 10.082, 6.202], [3.843, 5.244, 7.238], [2.366, 2.056, 17.734], [4.787, 7.372, 21.025], [4.786, 10.095, 20.831], [10.056, 0.132, 15.64], [8.287, 7.372, 21.023], [6.539, 4.886, 22.786], [-0.401, 7.325, 17.636], [8.344, 6.382, 17.274], [8.289, 10.095, 20.832], [-0.464, 2.445, 22.836], [8.287, 3.593, 22.413], [8.069, 4.942, 18.607], [6.748, 2.134, 17.256], [3.036, 4.886, 22.786], [8.285, 2.121, 21.023], [3.067, 7.22, 16.757], [3.036, 7.694, 22.838], [6.536, 2.444, 22.841], [8.384, 9.994, 18.616], [1.1, 5.967, 17.042], [8.377, 0.849, 16.974], [8.288, 8.842, 22.415], [-0.463, 7.694, 22.838], [-0.462, 10.137, 22.788], [10.0, 9.156, 14.317], [1.406, 4.868, 18.718], [6.277, 3.577, 18.59], [4.673, 5.558, 16.882], [6.432, 6.069, 19.196], [2.957, 5.786, 15.167], [-0.537, 8.567, 19.244], [-0.464, 4.887, 22.786], [1.288, 3.592, 22.412], [4.255, 4.14, 15.254], [3.026, 6.111, 19.127], [3.172, 3.561, 18.789], [6.537, 10.135, 22.788], [2.938, 0.521, 19.057], [3.945, 2.594, 13.684], [8.289, 4.846, 20.828], [6.682, 0.879, 19.118], [1.288, 10.095, 20.831], [4.788, 4.846, 20.83], [4.788, 2.121, 21.026], [-0.452, 0.739, 19.22], [4.788, 3.593, 22.413], [6.536, 6.257, 21.312], [3.193, 2.662, 16.102], [8.472, 3.442, 17.376], [-0.462, 5.775, 19.162], [1.288, 2.12, 21.023], [9.43, 9.127, 16.934], [3.037, 2.445, 22.839], [3.037, 1.006, 21.314], [4.76, 4.876, 18.747], [6.538, 7.694, 22.84], [1.286, 4.846, 20.83], [1.287, 8.842, 22.414], [0.756, 3.143, 18.024], [1.073, 0.531, 17.062], [-0.464, 6.256, 21.312], [4.788, 8.842, 22.415], [-0.464, 1.006, 21.313], [1.286, 7.372, 21.022], [3.037, 10.136, 22.789], [6.773, 8.904, 18.462], [1.266, 1.036, 14.502], [1.059, 9.86, 18.776], [4.328, 8.317, 17.865], [6.536, 1.006, 21.314], [3.036, 6.257, 21.312], [5.07, 9.961, 18.596], [3.758, 0.51, 14.837], [4.502, 4.954, 13.259], [9.708, 2.143, 17.973], [3.424, 8.494, 15.25], [5.965, 3.156, 15.732], [3.482, 7.139, 13.355], [5.06, 0.691, 16.988], [7.187, 7.126, 12.561], [6.894, 1.724, 13.092], [0.478, 3.735, 14.683], [1.532, 8.347, 17.583], [9.297, 3.559, 15.616], [1.11, 5.436, 14.861], [6.398, 7.294, 17.695]]}, "notes_on_the_results": {"known_limit": "Where our DFT code holds a lanthanide's 4f shell in the core, it uses pslibrary's PAW files with an added f projector. That projector was set by agreement with VASP, so a repeat in VASP isn't wholly independent. "}, "run_times": ["melt and quench of 2 cells with the learned potential PET-MAD, 64 runs (158 atoms): 2,025 to 6,160 s each on 4 vCPUs (AMD EPYC, Intel Xeon).", "r²SCAN relaxation in our DFT code, 128 runs (158 atoms): 114 to 981 s each on 16 vCPUs (AMD EPYC, Intel Xeon).", "HSE06 single point in our DFT code, 4 runs (158 atoms): 711 to 928 s each on 16 vCPUs (Intel Xeon)."]}